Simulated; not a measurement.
{"formula": "Tl2SnGeI6", "space_group": "P4mm", "property": "Bader charges", "method": {"name": "r²SCAN+rVV10, with Bader's analysis of the density", "program": "our DFT code", "known_error": "In our tests on over 100 crystals, our DFT code's and VASP's mean charges of an element differed by 0.01 e in the median, and by about 0.3 e at most, in perchlorates, where our DFT code's match a calculation with all the electrons."}, "notes": ["Sites are numbered by element in the order of the structure's list, and are given only where an element's atoms differ by 0.05 e or more.", "A Bader charge is not an oxidation state: in a salt it's usually smaller, and in an alloy it also counts how the atoms share the space.", "Our own script averages the atoms' charges, and gives any maximum of the density on a bond between two like atoms of a non-metal or metalloid to those atoms.", "The values leave out spin–orbit coupling.", "The remaining notes are on the crystal's structure and ground state.", "The ground state's two gaps alone don't show whether spin–orbit coupling has inverted the bands.", "Without spin–orbit coupling, the gap in r²SCAN+rVV10 of a halide of Tl or Pb is typically about 10% too narrow.", "With spin–orbit coupling a gap in r²SCAN+rVV10 is usually too narrow, unless the bands are inverted, so it needn't be nearer the real one than the gap without."], "structure": {"cell": {"a": 8.447, "c": 6.153}, "sites": [["Tl", "2c", 0.5, 0, 0], ["Sn", "1a", 0, 0, 0.3587], ["Ge", "1b", 0.5, 0.5, 0.3787], ["I", "1a", 0, 0, 0.8361], ["I", "1b", 0.5, 0.5, 0.8148], ["I", "4d", 0.2562, 0.2562, 0.3125]], "relaxed_in": "r²SCAN+rVV10", "starting_structure": "a calculated one from the Alexandria database"}, "values": {"mean_charges_e": {"Tl": 0.69, "Sn": 0.96, "Ge": 0.72, "I": -0.51}, "charges_of_unlike_sites_e": {"I1": -0.56, "I2": -0.46, "I3": -0.5}, "mean_basin_volumes_Å3": {"Tl": 40.0, "Sn": 23.4, "Ge": 19.3, "I": 50.0}}, "ground_state": {"method": "r²SCAN+rVV10", "program": "our DFT code", "energy_above_hull_meV_per_atom": 90, "magnetic_order": "none"}, "notes_on_the_results": {"notes": ["The basins leave out 4% of the cell, where the density is under 0.001 electrons per bohr³."]}, "run_times": {"this_property": ["Our DFT code, r²SCAN+rVV10 single point with Bader charges (10 atoms, 96 k-points): 54 s on 4 vCPUs (Intel Xeon)."]}}